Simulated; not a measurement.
{"material": "amorphous In₀.₇Sc₀.₃O₁.₂₉N₀.₁₄ on Si", "family": "amorphous insulators on silicon, germanium and other cubic channels", "design": {"channel": "Si", "host": "In", "guest": "Sc", "share": 0.3, "nitrogen": 0.1}, "what": "one cell of amorphous In₀.₇Sc₀.₃O₁.₂₉N₀.₁₄", "formula": "In33Sc14N7O60", "method": "Quenched from the melt with the learned potential PET-MAD, which also gave the vibrations, and relaxed with its cell in r²SCAN (our DFT code). The gap with vibrations is from one snapshot, so its difference from the gap at rest is noisy. A gap is at Γ. It passes over one filled level for every 20 anions, and up to as many empty ones that are spread over fewer than ten atoms. The optical permittivity is from r²SCAN in VASP.", "check_against_measurements": {"summary": "This method failed its check, against internal photoemission from one group on 12 channels and photoemission from seven groups on silicon. Between channels, a change in the insulator's conduction edge over the channel's valence edge was 0.68 eV off (root mean square), where 0.5 was allowed and predicting no change gives 0.70. A change of insulator was 0.69 eV off for electrons, against 0.64, and 0.87 for holes, against 0.92. Without silica, both were about twice as far off as predicting no change. Against internal photoemission, the conduction edges of insulators other than silica lay 0.5 eV too low on silicon, on average, and 0.5 eV too high on germanium. Barriers for holes were 0.7 eV too high on average, and Al₂O₃'s and HfO₂'s on silicon 0.9 to 2.3 eV too high. Nine of the alloy channels weren't compared, SiGe among them. The channel's gap, which the barrier for electrons subtracts, is unchecked, as are the density, the permittivity and the bonds.", "properties": {}}, "caveats": ["By our own rule, a cell is partly crystallised if its cations' strongest Bragg peak is over half a perfect crystal's. Glassy ones have 0.15 to 0.4 of it, and some lie between.", "The hybrid's gaps of these glasses can miss those of real films by about 2 eV either way. Silica's is 9.9 eV against a measured 8.9 (Afanas'ev and Stesmans, 2000)."], "quench_ps": 14.4, "partly_crystallised": false, "density_g_cm3": 5.832, "optical_permittivity_zz": 12.117, "gap_ev": {"r2scan": 3.1, "hse06": 3.938, "dielectric_dependent_pbe0": 3.33, "dielectric_dependent_pbe0_with_vibrations": 3.14}, "cations": {"In": {"anions_around": 5.152, "median_bond_angstrom": 2.161}, "Sc": {"anions_around": 5.786, "median_bond_angstrom": 2.117}}, "largest_force_left_ev_angstrom": 0.055, "structure_from_learned_potential": {"lattice_angstrom": [[11.595, 0.0, 0.0], [0.0, 11.595, 0.0], [0.0, 0.0, 11.595]], "sites_fractional": [["O", 0.3779, 0.4801, 0.9485], ["O", 0.5384, 0.8409, 0.2535], ["Sc", 0.2613, 0.6521, 0.6196], ["In", 0.5842, 0.0154, 0.2879], ["In", 0.3934, 0.2502, 0.3625], ["O", 0.6112, 0.4817, 0.8893], ["O", 0.5543, 0.784, 0.5558], ["In", 0.9122, 0.3756, 0.3009], ["In", 0.039, 0.8718, 0.0131], ["O", 0.0415, 0.6947, 0.0179], ["In", 0.9298, 0.978, 0.4945], ["N", 0.4877, 0.3692, 0.2447], ["O", 0.02, 0.3325, 0.674], ["In", 0.105, 0.2022, 0.3938], ["In", 0.8716, 0.932, 0.2499], ["In", 0.6334, 0.2642, 0.4935], ["Sc", 0.1088, 0.1429, 0.6655], ["N", 0.9376, 0.503, 0.1715], ["In", 0.6478, 0.9494, 0.5535], ["O", 0.3336, 0.4132, 0.4338], ["O", 0.6433, 0.6096, 0.3425], ["O", 0.1344, 0.0284, 0.0802], ["In", 0.3808, 0.0724, 0.5899], ["In", 0.5133, 0.9054, 0.8366], ["O", 0.1037, 0.9397, 0.863], ["O", 0.6502, 0.1239, 0.1291], ["O", 0.1256, 0.3379, 0.0505], ["In", 0.0911, 0.5213, 0.0785], ["O", 0.7256, 0.6718, 0.0453], ["In", 0.3051, 0.6767, 0.202], ["O", 0.8134, 0.7639, 0.2532], ["O", 0.3585, 0.6477, 0.3749], ["Sc", 0.6542, 0.1538, 0.759], ["O", 0.2189, 0.1451, 0.5251], ["O", 0.9446, 0.1294, 0.744], ["Sc", 0.442, 0.8742, 0.0941], ["In", 0.9395, 0.6479, 0.2831], ["N", 0.8145, 0.8946, 0.6094], ["O", 0.0529, 0.9629, 0.6335], ["O", 0.3975, 0.9895, 0.955], ["O", 0.1762, 0.7027, 0.7685], ["O", 0.9758, 0.1541, 0.5125], ["O", 0.2887, 0.857, 0.2766], ["In", 0.8129, 0.5145, 0.0353], ["Sc", 0.0165, 0.633, 0.8394], ["O", 0.9105, 0.2057, 0.007], ["O", 0.9763, 0.2103, 0.2534], ["O", 0.584, 0.3247, 0.694], ["N", 0.03, 0.9467, 0.3427], ["Sc", 0.5393, 0.681, 0.6895], ["Sc", 0.6476, 0.7105, 0.2076], ["In", 0.1492, 0.825, 0.4036], ["Sc", 0.0479, 0.1902, 0.1046], ["O", 0.4512, 0.2258, 0.5332], ["Sc", 0.6432, 0.2891, 0.2146], ["O", 0.2683, 0.0425, 0.7288], ["O", 0.3242, 0.2184, 0.9767], ["O", 0.6915, 0.5912, 0.6457], ["O", 0.8126, 0.3972, 0.5849], ["In", 0.2909, 0.3286, 0.132], ["In", 0.7731, 0.0934, 0.0063], ["O", 0.4111, 0.7604, 0.793], ["In", 0.2496, 0.0244, 0.2256], ["O", 0.1194, 0.6691, 0.3064], ["O", 0.8983, 0.7883, 0.8458], ["O", 0.5638, 0.4339, 0.4842], ["O", 0.8986, 0.5533, 0.4301], ["O", 0.0586, 0.3813, 0.4115], ["N", 0.242, 0.2021, 0.2649], ["O", 0.6877, 0.42, 0.1115], ["Sc", 0.7402, 0.8097, 0.9446], ["O", 0.7439, 0.0107, 0.8526], ["In", 0.7263, 0.5181, 0.4714], ["In", 0.4185, 0.3968, 0.5974], ["In", 0.2267, 0.3591, 0.8782], ["In", 0.8082, 0.728, 0.6788], ["O", 0.7464, 0.3424, 0.3553], ["O", 0.7854, 0.2733, 0.7906], ["In", 0.2346, 0.069, 0.91], ["Sc", 0.8699, 0.2354, 0.6231], ["O", 0.4883, 0.6257, 0.156], ["In", 0.9111, 0.9579, 0.7637], ["O", 0.485, 0.9871, 0.4565], ["In", 0.488, 0.3505, 0.8495], ["O", 0.7466, 0.9874, 0.37], ["O", 0.4082, 0.5692, 0.6533], ["O", 0.4284, 0.0338, 0.1744], ["In", 0.4836, 0.5214, 0.3413], ["Sc", 0.5343, 0.4883, 0.0569], ["O", 0.9039, 0.4783, 0.8849], ["In", 0.1908, 0.5067, 0.38], ["O", 0.3409, 0.3317, 0.7459], ["N", 0.472, 0.3238, 0.1217], ["Sc", 0.4767, 0.1456, 0.0404], ["O", 0.5358, 0.0205, 0.6979], ["O", 0.1464, 0.5561, 0.5478], ["O", 0.5696, 0.1824, 0.3428], ["O", 0.152, 0.5246, 0.9032], ["In", 0.3082, 0.6467, 0.8975], ["O", 0.9443, 0.6078, 0.6846], ["O", 0.7197, 0.1391, 0.5881], ["O", 0.6552, 0.7759, 0.7949], ["In", 0.4245, 0.8151, 0.4297], ["In", 0.1918, 0.8779, 0.7058], ["In", 0.9576, 0.2914, 0.8513], ["O", 0.8692, 0.9375, 0.0647], ["O", 0.1283, 0.2107, 0.8429], ["O", 0.3096, 0.7577, 0.0431], ["Sc", 0.9903, 0.4773, 0.5739], ["O", 0.2381, 0.5015, 0.1922], ["N", 0.2665, 0.8169, 0.5427], ["O", 0.5673, 0.1932, 0.9033], ["O", 0.5892, 0.8722, 0.0083], ["In", 0.7257, 0.4406, 0.7508]]}, "structure_after_r2scan": {"lattice_angstrom": [[11.506, -0.057, 0.109], [-0.057, 11.525, 0.04], [0.109, 0.04, 11.76]], "sites_fractional": [["O", 0.3769, 0.4821, 0.9508], ["O", 0.5402, 0.842, 0.2514], ["Sc", 0.2619, 0.651, 0.6212], ["In", 0.5849, 0.0163, 0.2856], ["In", 0.3898, 0.2446, 0.3685], ["O", 0.6111, 0.4799, 0.8894], ["O", 0.5587, 0.7822, 0.5526], ["In", 0.9138, 0.3715, 0.2982], ["In", 0.037, 0.8712, 0.0147], ["O", 0.0355, 0.6917, 0.015], ["In", 0.9395, 0.974, 0.4953], ["N", 0.48, 0.3649, 0.2437], ["O", 0.0212, 0.3329, 0.6718], ["In", 0.1047, 0.2005, 0.3928], ["In", 0.8761, 0.9372, 0.2497], ["In", 0.6366, 0.2617, 0.4883], ["Sc", 0.1128, 0.1467, 0.6663], ["N", 0.9371, 0.5045, 0.1747], ["In", 0.6525, 0.95, 0.5488], ["O", 0.3343, 0.4095, 0.4373], ["O", 0.6449, 0.6097, 0.3415], ["O", 0.1342, 0.0311, 0.0777], ["In", 0.383, 0.0666, 0.5886], ["In", 0.5134, 0.9071, 0.8379], ["O", 0.1017, 0.9386, 0.8632], ["O", 0.646, 0.1257, 0.1279], ["O", 0.125, 0.3376, 0.0545], ["In", 0.0931, 0.5231, 0.081], ["O", 0.7217, 0.6715, 0.0446], ["In", 0.3063, 0.6752, 0.2038], ["O", 0.8168, 0.7674, 0.2504], ["O", 0.361, 0.6444, 0.3749], ["Sc", 0.6513, 0.153, 0.7572], ["O", 0.2216, 0.1465, 0.5247], ["O", 0.9457, 0.13, 0.7418], ["Sc", 0.4404, 0.8749, 0.0953], ["In", 0.9402, 0.6494, 0.2859], ["N", 0.8174, 0.8954, 0.6095], ["O", 0.0569, 0.9643, 0.6353], ["O", 0.3966, 0.9904, 0.9561], ["O", 0.1748, 0.7014, 0.7682], ["O", 0.9774, 0.1528, 0.5124], ["O", 0.2932, 0.8541, 0.2783], ["In", 0.8171, 0.5181, 0.0387], ["Sc", 0.0142, 0.6313, 0.8401], ["O", 0.9038, 0.2099, 0.0057], ["O", 0.9761, 0.206, 0.2517], ["O", 0.5822, 0.3255, 0.697], ["N", 0.0399, 0.9502, 0.3395], ["Sc", 0.5391, 0.6834, 0.6882], ["Sc", 0.6506, 0.712, 0.2076], ["In", 0.1535, 0.8212, 0.4057], ["Sc", 0.0412, 0.1888, 0.0997], ["O", 0.4544, 0.2233, 0.5349], ["Sc", 0.6402, 0.2912, 0.2122], ["O", 0.2699, 0.0459, 0.7301], ["O", 0.3251, 0.2224, 0.9763], ["O", 0.6906, 0.5901, 0.6467], ["O", 0.813, 0.3964, 0.5818], ["In", 0.2895, 0.3271, 0.1366], ["In", 0.7686, 0.09, 0.0043], ["O", 0.4088, 0.7622, 0.792], ["In", 0.2399, 0.0203, 0.2268], ["O", 0.1216, 0.6674, 0.3095], ["O", 0.8955, 0.7851, 0.8434], ["O", 0.5652, 0.4321, 0.483], ["O", 0.8988, 0.5646, 0.4376], ["O", 0.0553, 0.381, 0.4111], ["N", 0.243, 0.1994, 0.268], ["O", 0.6852, 0.4279, 0.1148], ["Sc", 0.7383, 0.8084, 0.9416], ["O", 0.742, 0.0105, 0.8506], ["In", 0.726, 0.5215, 0.4731], ["In", 0.421, 0.3943, 0.5993], ["In", 0.2251, 0.36, 0.8829], ["In", 0.8098, 0.7274, 0.6777], ["O", 0.7454, 0.3437, 0.3515], ["O", 0.7848, 0.2726, 0.7861], ["In", 0.2346, 0.0695, 0.9102], ["Sc", 0.8718, 0.2348, 0.6215], ["O", 0.4893, 0.6283, 0.1561], ["In", 0.9118, 0.9573, 0.7634], ["O", 0.4884, 0.985, 0.4556], ["In", 0.4853, 0.349, 0.8516], ["O", 0.7459, 0.9877, 0.3691], ["O", 0.4093, 0.5691, 0.6518], ["O", 0.4243, 0.034, 0.174], ["In", 0.4857, 0.5172, 0.3398], ["Sc", 0.5354, 0.494, 0.0523], ["O", 0.899, 0.4779, 0.8841], ["In", 0.1932, 0.5051, 0.3825], ["O", 0.3388, 0.3349, 0.7484], ["N", 0.4729, 0.3257, 0.1216], ["Sc", 0.4745, 0.1455, 0.0419], ["O", 0.5368, 0.0183, 0.6961], ["O", 0.1474, 0.5569, 0.5475], ["O", 0.5684, 0.1829, 0.3414], ["O", 0.15, 0.5252, 0.9048], ["In", 0.305, 0.6493, 0.8993], ["O", 0.9444, 0.6062, 0.6867], ["O", 0.7194, 0.1398, 0.5875], ["O", 0.6533, 0.7745, 0.7948], ["In", 0.4293, 0.8117, 0.4276], ["In", 0.1944, 0.8781, 0.7074], ["In", 0.9545, 0.2917, 0.8491], ["O", 0.8664, 0.9402, 0.0646], ["O", 0.1259, 0.2117, 0.8454], ["O", 0.309, 0.7574, 0.0447], ["Sc", 0.9888, 0.4795, 0.573], ["O", 0.2373, 0.4999, 0.1943], ["N", 0.2702, 0.8172, 0.5438], ["O", 0.5672, 0.1911, 0.9031], ["O", 0.5885, 0.8752, 0.0064], ["In", 0.7264, 0.441, 0.751]]}, "run_times": ["r²SCAN and HSE06 on the channel's crystal in our DFT code (8 atoms): 26 s on 16 vCPUs (Intel Xeon).", "melt, quench and vibrations of the glass with PET-MAD, 6 runs (114 atoms): 2,376 to 3,893 s each on 4 vCPUs (AMD EPYC).", "r²SCAN relaxation of the glass in our DFT code, 6 runs (114 atoms): 214 to 729 s each on 16 vCPUs (AMD EPYC, Intel Xeon).", "levels of the glass in our DFT code, once with HSE06 and twice with dielectric-dependent PBE0, 6 runs (114 atoms): 359 to 646 s each on 16 vCPUs (AMD EPYC).", "melt and quench of the insulator on the channel with PET-MAD, 10 runs (232 atoms): 570 to 1,318 s each on 16 vCPUs (AMD EPYC, Intel Xeon).", "r²SCAN relaxation of the stack in our DFT code, 10 runs (232 atoms): 145 to 749 s each on 16 vCPUs (AMD EPYC, Intel Xeon)."]}